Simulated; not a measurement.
{"formula": "C11H10N2O5", "space_group": "P-1", "property": "spin–orbit splittings at the band edges", "method": {"name": "r²SCAN with spin–orbit coupling", "program": "dft", "known_error": "In our tests on 11 semiconductors with no atom heavier than tellurium, r²SCAN's split-off energies were typically 5% under the measured ones (in Carrier and Wei, arXiv:cond-mat/0403409), while its gaps are usually too narrow, and its spin splittings have had only one test against measurement (Sakano et al., arXiv:1205.3005)."}, "notes": ["The bands, and so the gap, were made self-consistent with spin–orbit coupling, with no atom moved.", "The crystal has an inversion, which with time reversal keeps every level twofold, so no band's spins are split.", "Coordinates of k are in the reciprocal axes of the conventional cell.", "The remaining notes are on the crystal's structure and ground state.", "In a crystal of molecules, the gap in r²SCAN+rVV10 was typically 35 to 45% narrower than by G₀W₀ in our tests."], "structure": {"cell": {"a": 7.165, "b": 7.386, "c": 10.657, "alpha": 88.35, "beta": 73.03, "gamma": 74.08}, "sites": [["C", "2i", 0.01, 0.133, 0.3374], ["C", "2i", 0.0078, 0.3521, 0.6501], ["C", "2i", 0.0726, 0.2032, 0.4322], ["C", "2i", 0.0724, 0.5211, 0.1346], ["C", "2i", 0.0707, 0.7036, 0.4532], ["C", "2i", 0.1966, 0.8429, 0.6402], ["C", "2i", 0.2782, 0.6746, 0.4349], ["C", "2i", 0.3424, 0.7462, 0.5288], ["C", "2i", 0.354, 0.2075, 0.0335], ["C", "2i", 0.3657, 0.4459, 0.9226], ["C", "2i", 0.4984, 0.2419, 0.9012], ["H", "2i", 0.0099, 0.6533, 0.0937], ["H", "2i", 0.0441, 0.5518, 0.8268], ["H", "2i", 0.118, 0.0565, 0.2492], ["H", "2i", 0.2326, 0.1828, 0.4195], ["H", "2i", 0.2636, 0.1132, 0.0256], ["H", "2i", 0.3891, 0.5978, 0.3472], ["H", "2i", 0.3463, 0.7733, 0.0982], ["H", "2i", 0.4233, 0.1733, 0.1128], ["H", "2i", 0.502, 0.7299, 0.5141], ["H", "2i", 0.4953, 0.1671, 0.8156], ["O", "2i", 0.1412, 0.5662, 0.2427], ["O", "2i", 0.1318, 0.006, 0.8371], ["O", "2i", 0.1871, 0.3215, 0.6401], ["O", "2i", 0.3589, 0.5899, 0.8644], ["O", "2i", 0.4411, 0.9228, 0.7096], ["N", "2i", 0.2411, 0.4078, 0.0389], ["N", "2i", 0.2612, 0.9292, 0.7362]], "relaxed_in": "r²SCAN+rVV10", "starting_structure": "a measured one from the Crystallography Open Database"}, "values": {"r²SCAN_gap_without_the_coupling_eV": 2.54, "r²SCAN_gap_with_the_coupling_eV": 2.54, "valence_top_at": "zone-boundary point k = (0.5, 0, 0)", "conduction_bottom_at": "near k = (0.08, −0.21, 0.12)", "valence_spin_splitting_meV": 0, "valence_spin_splitting_coefficient_α_eV_Å": 0, "conduction_spin_splitting_meV": 0, "conduction_spin_splitting_coefficient_α_eV_Å": 0}, "ground_state": {"method": "r²SCAN+rVV10", "program": "dft", "energy_above_hull_meV_per_atom": 362, "magnetic_order": "none"}, "notes_on_the_results": {"notes": ["Without the coupling, neither edge is a threefold level that lies clear of the other bands, so no split-off energy is given.", "The remaining notes are on the crystal's structure and ground state.", "Its volume ends 6% smaller than in the measured structure from which it began. The calculation leaves out thermal and zero-point expansion."]}, "run_times": {"this_property": ["r²SCAN single point, 2 runs (56 atoms): 4 s (18 k-points) and 17 s (90 k-points) on 16 vCPUs.", "r²SCAN single point with band energies, 3 runs (56 atoms, 18 k-points): from 17 s (bands at 53 k-points) to 31 s (bands at 91 k-points) on 16 vCPUs (Intel Xeon), summing to 65 s.", "r²SCAN+SOC single point with band energies (56 atoms, 18 k-points, with a search for the band edges over many further k-points): 18 s on 16 vCPUs (Intel Xeon).", "Together these used 28 vCPU-minutes."]}}